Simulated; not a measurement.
{"material": "amorphous Zn₆₁In₃₂Al₇ oxide", "family": "amorphous oxide semiconductors", "design": {"base": "Zn", "second": "Al", "second_percent": 7, "third": "In", "third_percent": 32, "fourth": null, "fourth_percent": 0}, "nominal_atomic_percent": {"Al": 3.19, "In": 14.58, "O": 54.44, "Zn": 27.79}, "method": "One cell of this glass, which learned potentials quenched from the melt and DFT then relaxed. One cell's values scatter about the glass's. Springs kept the hot anions from pairing. So fast a quench leaves more disorder than a real glass has, and the composition may really crystallise or unmix. VASP then calculated the cells in r²SCAN+rVV10 at one k-point, without spin. A cell counts as relaxed if no force is over 0.15 eV/Å. A learned potential proposes how the ions follow a strain or a field, and directions in which it slides are pinned. That can leave one cell's modulus a fifth too high. The moduli are Voigt's averages, an upper bound. Neighbours are counted within 1.32 times the cation's usual distance to its three nearest anions, and their means are over the cations. The mean bond length averages each kind of bond's median. The formation energy is from the elements' crystals and molecules, whose runs had their own cutoff and k-meshes, with no correction. The electrons' responses are plain r²SCAN's. The spectrum is of independent electrons on a finer mesh, with the empty bands raised by HSE06's shift. Tauc's line is fitted where α is 30,000 to 200,000 per cm, and no gap is given where it ends well below the cells' lowest transitions. The index is at 633 nm, from ε∞ in a finite field, with that spectrum's dispersion.", "check_against_measurements": {"summary": "Against measurements on dense films and bulk glasses of oxides and oxynitrides, this method's mean error, and its root-mean-square error in a change, were: density 1% low and 5% (45 cases); Young's modulus 18% low and 21% (29 cases); index 1% high and 3% (34 cases); dielectric constant κ 3% low and 37% (76 cases); Tauc gap 13% low and 23% (31 cases, and 1 with no value). Over amorphous materials of all sorts, they were 1% high and 2% for 50 bond lengths, and 1% high and 13% for 53 coordination numbers. No formation energy or thermal conductivity was compared.", "properties": {"density": {"bar": "met", "least_change_taken_as_resolved": "12%"}, "Young's modulus": {"bar": "missed, with an error in a change of 21% (23% among films), against a bar of 11% and 64% for predicting no change", "least_change_taken_as_resolved": "26%"}, "refractive index": {"bar": "missed, with an error in a change of 4.1% among films, against a bar of 3.5% and 19% for predicting no change", "least_change_taken_as_resolved": "7%"}, "dielectric constant κ": {"bar": "missed, with an error in a change of 37% (45% among films), against a bar of 15% and 90% for predicting no change", "least_change_taken_as_resolved": "57%"}, "mean bond length": {"bar": "missed, with an error in a change of 2.7% among films, against a bar of 2% and 22% for predicting no change", "least_change_taken_as_resolved": "4%"}, "mean coordination number": {"bar": "missed, with an error in a change of 13% (15% among films), against a bar of 10% and 69% for predicting no change", "least_change_taken_as_resolved": "17%"}}}, "atoms_in_the_cell": {"Al": 3, "In": 15, "O": 55, "Zn": 28}, "density_g_per_cm3": 6.011, "youngs_modulus_gpa": 100.882, "mean_coordination": 4.674, "mean_bond_length_angstrom": 2.043, "formation_energy_ev_per_atom": -1.742, "bulk_modulus_gpa": 100.222, "shear_modulus_gpa": 37.862, "failures": [], "structure_from_the_learned_potential": {"cubic_cell_side_angstrom": 10.81, "positions_angstrom": {"Al": [[3.595, 9.055, 2.059], [8.911, 2.789, 3.137], [0.118, 3.31, 8.304]], "In": [[2.132, 9.81, 4.757], [5.109, 8.157, 8.975], [7.345, 10.67, 9.987], [7.477, 8.784, 2.694], [7.198, 9.903, 6.732], [5.724, 2.911, 0.168], [10.435, 7.263, 4.944], [8.957, 3.036, 10.547], [7.101, 6.827, 5.72], [1.61, 4.599, 6.237], [10.236, 9.241, 7.544], [3.586, 5.548, 0.864], [0.032, 5.945, 10.794], [3.297, 6.674, 3.864], [8.961, 4.103, 5.792]], "O": [[5.303, 5.687, 4.746], [10.314, 3.377, 4.085], [7.168, 3.669, 9.579], [4.902, 2.392, 3.942], [7.479, 5.401, 7.193], [9.183, 10.501, 6.199], [5.546, 4.586, 1.534], [7.648, 1.518, 0.449], [3.725, 8.298, 5.173], [2.839, 4.976, 2.738], [5.591, 9.679, 10.206], [6.145, 8.17, 7.187], [7.745, 2.591, 6.482], [3.166, 8.639, 8.454], [10.689, 4.104, 9.936], [2.429, 1.162, 9.651], [4.736, 3.06, 7.042], [1.884, 3.581, 8.098], [8.867, 6.374, 9.831], [2.103, 8.287, 2.973], [5.14, 1.656, 9.356], [4.324, 7.281, 1.917], [7.352, 0.661, 8.096], [4.382, 1.614, 1.136], [8.614, 1.044, 3.33], [0.842, 9.875, 8.866], [3.047, 10.664, 3.0], [8.795, 5.89, 4.567], [1.714, 2.683, 2.087], [10.029, 1.855, 9.088], [7.075, 8.659, 4.723], [2.857, 0.302, 6.296], [0.028, 0.514, 1.016], [3.629, 3.923, 10.31], [10.753, 5.974, 2.091], [10.588, 2.48, 6.695], [7.515, 3.458, 3.992], [1.005, 8.537, 6.115], [0.622, 0.361, 4.163], [1.295, 5.976, 4.725], [2.132, 6.362, 10.31], [5.356, 9.633, 2.687], [10.468, 4.901, 7.254], [5.521, 6.397, 9.993], [8.97, 3.767, 1.687], [8.203, 9.586, 0.94], [2.401, 3.033, 5.113], [9.215, 7.637, 6.635], [3.215, 5.823, 7.12], [8.629, 9.286, 8.94], [0.099, 8.064, 0.219], [3.031, 9.514, 0.473], [9.784, 8.672, 3.458], [5.836, 0.285, 5.507], [7.673, 6.908, 1.886]], "Zn": [[0.828, 4.44, 2.956], [1.863, 8.515, 10.124], [9.01, 8.251, 10.526], [9.247, 6.25, 7.953], [6.426, 2.424, 7.995], [7.051, 5.536, 9.155], [2.492, 10.537, 8.049], [1.371, 0.731, 2.34], [2.631, 2.433, 0.423], [2.776, 5.158, 8.94], [6.069, 6.515, 1.069], [3.533, 2.5, 8.589], [4.757, 4.78, 6.328], [9.644, 10.467, 4.311], [6.815, 1.836, 4.903], [4.813, 0.75, 2.795], [2.741, 7.721, 6.815], [9.087, 1.36, 7.337], [4.034, 1.721, 5.742], [8.851, 5.574, 2.563], [0.719, 2.005, 5.108], [5.219, 9.422, 4.698], [4.143, 0.171, 10.504], [9.029, 0.443, 1.515], [0.497, 0.604, 10.004], [5.849, 4.254, 3.425], [0.352, 8.075, 2.135], [3.197, 3.097, 3.295]]}}, "structure_relaxed_by_dft": {"cubic_cell_side_angstrom": 10.764, "positions_angstrom": {"Al": [[3.584, 9.014, 2.061], [8.879, 2.752, 3.072], [0.135, 3.306, 8.242]], "In": [[2.108, 9.739, 4.741], [5.068, 8.131, 8.935], [7.268, 10.647, 9.956], [7.437, 8.781, 2.687], [7.141, 9.904, 6.732], [5.697, 2.89, 0.182], [10.403, 7.19, 4.935], [8.91, 3.052, 10.468], [7.073, 6.843, 5.677], [1.768, 4.55, 6.197], [10.142, 9.145, 7.526], [3.606, 5.55, 0.84], [0.034, 5.911, 0.022], [3.348, 6.617, 3.869], [9.031, 4.029, 5.676]], "O": [[5.279, 5.701, 4.698], [10.294, 3.313, 4.023], [7.117, 3.657, 9.52], [4.933, 2.394, 3.901], [6.972, 5.395, 7.162], [9.139, 10.434, 6.189], [5.559, 4.58, 1.517], [7.605, 1.539, 0.466], [3.701, 8.274, 5.163], [2.854, 4.949, 2.702], [5.551, 9.606, 10.219], [6.063, 8.195, 7.135], [7.753, 2.624, 6.44], [3.133, 8.622, 8.432], [10.652, 4.114, 9.869], [2.401, 1.161, 9.576], [4.728, 3.061, 7.003], [1.897, 3.586, 8.057], [8.75, 6.301, 9.808], [2.102, 8.231, 2.979], [5.127, 1.602, 9.338], [4.33, 7.267, 1.925], [7.346, 0.702, 8.078], [4.332, 1.627, 1.149], [8.548, 1.016, 3.309], [0.799, 9.813, 8.815], [3.058, 10.616, 3.015], [8.751, 5.851, 4.564], [1.692, 2.664, 2.055], [9.988, 1.87, 9.041], [7.065, 8.68, 4.712], [2.814, 0.312, 6.254], [0.045, 0.507, 0.996], [3.629, 3.905, 10.258], [10.723, 5.954, 2.12], [10.602, 2.445, 6.646], [7.518, 3.462, 3.934], [0.97, 8.467, 6.113], [0.61, 0.313, 4.118], [1.319, 5.912, 4.729], [2.114, 6.345, 10.272], [5.351, 9.597, 2.677], [10.371, 4.853, 7.209], [5.388, 6.377, 9.998], [8.97, 3.76, 1.646], [8.147, 9.567, 0.933], [2.427, 2.98, 5.031], [9.125, 7.511, 6.634], [3.302, 5.809, 7.108], [8.519, 9.213, 8.893], [0.049, 8.016, 0.217], [2.973, 9.487, 0.491], [9.733, 8.605, 3.463], [5.791, 0.323, 5.511], [7.692, 6.916, 1.857]], "Zn": [[0.865, 4.413, 2.945], [1.825, 8.477, 10.081], [8.899, 8.187, 10.505], [9.196, 6.162, 7.975], [6.401, 2.436, 7.945], [6.92, 5.524, 9.139], [2.461, 10.499, 8.008], [1.4, 0.698, 2.309], [2.585, 2.438, 0.383], [2.806, 5.161, 8.901], [6.073, 6.512, 1.084], [3.547, 2.485, 8.528], [5.061, 4.879, 6.509], [9.583, 10.406, 4.302], [6.782, 1.869, 4.882], [4.828, 0.75, 2.782], [2.74, 7.681, 6.802], [9.072, 1.357, 7.291], [4.035, 1.722, 5.705], [8.811, 5.542, 2.56], [0.772, 1.94, 5.07], [5.186, 9.406, 4.703], [4.097, 0.165, 10.47], [9.011, 0.44, 1.489], [0.481, 0.596, 9.936], [5.83, 4.268, 3.423], [0.355, 8.054, 2.133], [3.226, 3.061, 3.213]]}}, "run_times": ["melt and quench on the learned potential PET-MAD-S 1.6 (with VASP's single points, to correct its pressure), 6 runs (101 to 103 atoms): 3,167 to 7,712 s each on 16 vCPUs (AMD EPYC).", "r²SCAN+rVV10 relaxation in VASP, 6 runs (101 to 103 atoms): 932 to 4,572 s each on 16 vCPUs (AMD EPYC, Intel Xeon).", "r²SCAN response to a field in VASP, 4 runs (101 atoms): 2,423 to 4,435 s each on 16 vCPUs (AMD EPYC).", "r²SCAN+rVV10 force constants in VASP, 4 runs (101 atoms): 1,680 to 2,335 s each on 16 vCPUs (AMD EPYC).", "r²SCAN+rVV10 elastic constants in VASP, 6 runs (101 to 103 atoms): 2,291 to 3,394 s each on 16 vCPUs (AMD EPYC, Intel Xeon).", "HSE06 levels in VASP, 4 runs (101 atoms): 225 to 1,142 s each on 16 vCPUs (AMD EPYC, Intel Xeon).", "r²SCAN optical spectrum in VASP, 4 runs (101 atoms): 1,485 to 2,636 s each on 16 vCPUs (AMD EPYC)."]}